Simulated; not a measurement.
{"formula": "V2CrSi", "space_group": "Ama2", "property": "optical response and colour of a metal", "method": {"name": "r²SCAN", "program": "dft", "known_error": "In our tests on 21 metals, its reflectance near 633 nm missed the measured one by 4 percentage points in the median, but by 19 to 28 in copper, TiN and AuAl₂, and in an earlier test by 38 in VN."}, "notes": ["The spectrum is that of independent particles, without local fields or spin–orbit coupling. The free electrons' damping isn't calculated, but taken as 0.1 eV. The transitions between bands are smeared by 0.1 eV, and their lifetimes, which would smooth peaks and dips, are left out.", "A reflectance is a flat surface's at normal incidence, and the colour is that of its mirror reflection in daylight. They and ε are means over polarisations. The film is free-standing and has that mean ε, and the sunlight is AM1.5G. The sphere is far smaller than the wavelength, and a value for a range is a mean over photon energy.", "The lowest plasmon is taken as the first energy at which ε₁ rises through zero with an ε₂ under 2, or under 5 if that zero is sharp. The strongest peak of energy loss can lie far higher. Over 8 eV ε₁ often grazes zero, so the plasmon can be many eV wide, and another zero could have counted. Its energy hasn't been tested against measurement."], "structure": {"cell": {"a": 4.593, "b": 6.521, "c": 6.517}, "sites": [["V", "4a", 0, 0, 0], ["V", "4b", 0.25, 0.1254, 0.3762], ["Cr", "4b", 0.25, 0.3745, 0.1264], ["Si", "4b", 0.25, 0.2499, 0.7505]], "relaxed_in": "r²SCAN", "starting_structure": "a calculated one from the Open Quantum Materials Database"}, "values": {"unscreened_plasma_energy_of_free_electrons_eV": 2.05, "least_unscreened_plasma_energy_over_polarisations_eV": 2.0, "polarisation_of_plasmon_and_onset": "none, as they are those of the mean ε", "lowest_plasmon_eV": 21.32, "interband_onset_eV": null, "reflectance_percent": {"450 nm": 61, "550 nm": 61, "633 nm": 62, "650 nm": 62}, "permittivity_at_633_nm": {"ε1": 2.6, "ε2": 37}, "interband_ε2": {"0.5 eV": 90, "0.75 eV": 60, "1 eV": 57, "1.25 eV": 47, "1.5 eV": 38, "2 eV": 36, "3 eV": 24, "5 eV": 8.2}, "colour_CIELAB": {"L*": 83, "a*": 0, "b*": 0, "C*": 0}, "sunlight_absorbed_by_an_opaque_piece_percent": 37, "daylight_through_a_10_nm_film_percent": 12, "width_of_hyperbolic_range_eV": 0.0, "absorption_of_a_small_sphere_in_water_um2_per_um3": {"400 to 700 nm": 8.9, "700 to 1350 nm": 3.1}, "mean_interband_ε2_from_800_to_2500_nm": 55}, "ground_state": {"method": "r²SCAN", "program": "dft", "energy_above_hull_meV_per_atom": 0, "magnetic_order": "none"}, "notes_on_the_results": {"notes": ["The free electrons' plasma energy is 2.05 eV (2.0 along a, 2.0 along b and 2.1 along c). With the transitions between bands, the lowest plasmon lies at 21.32 eV, where the mean ε₁ rises through zero and ε₂, with the free electrons' part, is 0.44.", "The mean ε₂ of the transitions between bands is already over 1 at 0.3 eV, the lowest energy that is looked at, so no onset is given. A clear window, in which it stays under 1 just above the plasmon, is looked for only where the plasmon lies under 5 eV.", "The absorption of a small sphere of it in water has no strong, clear peak between 0.5 and 5 eV, but rises to 65 μm² per μm³ by 5 eV. The sphere's plasmon needs ε₁ near −3.5 and a small ε₂.", "From 2.02 eV to 2.46 eV, ε₁ is negative for one polarisation and positive for another, and that is the widest of several such stretches. But to count as hyperbolic it has to be larger in size than ε₂ in both, and no such range is 0.05 eV wide. Within that stretch it comes nearest at 2.36 eV, where ε is −3.4 + 32i along a, 1.3 + 30i along b and −0.48 + 31i along c."]}, "run_times": {"this_property": ["r²SCAN single point with independent-particle optics (8 atoms, 600 k-points, 62 empty bands, k·p interpolation between the k-points): 48 min on 4 vCPUs (AMD EPYC)."]}}